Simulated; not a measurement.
{"step": "Zr(CH3O)(MeCp)2(CH3)* → Zr(CH3O)(MeCp)2(CH2)* + H*", "abbreviations": {"MeCp": "methylcyclopentadienyl, C6H7"}, "face": "D0₂₃-ZrAl₃(110)", "about": "Part of a network of reactions for the thermal atomic layer deposition of ZrAl3 on itself. The slab was cut from the crystal at rev-vdW-DF2's lattice (a = 4.007, c = 17.296 Å), and is 8.6 Å thick, with its lowest 57% of atoms held and Al outermost. In rev-vdW-DF2 it had the lowest surface energy of 26 endings of 5 low-index faces that aren't polar, each in its smallest cell, at chemical potentials midway between those of the film's equilibria with its two neighbouring solids. In rev-vdW-DF2's tests of this slab with Cl, CO and an adatom, a finer k-mesh than the energies' moved an energy of adsorption by up to 0.03 eV (1.9%), a wider cell (where the site was the same) by 0.01 eV (0.7%), and more held layers by 0.05 eV (3.6%), where the percentages are of those energies' mean size. The film is taken to be this form of the crystal, though it may grow in another, or be amorphous.", "method": "Plane-wave PAW DFT in our DFT code. rev-vdW-DF2 made the structures and vibrations, from starts that learned potentials proposed, and r²SCAN+rVV10, optB88-vdW and RPBE are single points on those structures. optB88-vdW is close kin to rev-vdW-DF2, so their agreement shows little, and RPBE has no dispersion, so it binds large fragments too weakly. A star marks what is adsorbed. Each fragment is alone in its cell on a clean face, where a film that grows is crowded and rough. Energies are electronic, with no zero-point energy unless they say so. The slab is Al110Zr30, with its lowest 80 atoms held, in a cell of 2.45 nm² by 27.5 Å, with a dipole correction. Its k-mesh is 2×2 shifted for structures and 2×2 shifted for energies, which are extrapolated from a Gaussian smearing of 0.2 eV. Each energy had a search for lower electronic states. rev-vdW-DF2's also tested for a magnet, and the other methods have spin only where it found one. Wavenumbers are with the slab held still, so by the reduced mass the stretch of a bond to one of its atoms is too low, by up to about half where that atom is much the lighter. Reactants and products are each at their lowest found, and apart, from runs that aren't among those timed here. For a metal complex that any cycle doses, a whole silane, H2, O2, O3 and N2O, that is only among the forms in which it lands from the gas. Free molecules and solids were relaxed in rev-vdW-DF2 too, in cells and meshes of their own, and each method has one cutoff for them and the slab. Atoms count as bonded within 1.22 times the sum of their covalent radii plus 0.1 Å, and hollows of different stacking aren't told apart.", "search": "The learned potential PET-MAD began 18 scans and 40 guesses with the bonds half made, and refined the lowest, which it also tried at 24 other places. Another learned potential climbed from 32 copies of the lowest tops. DFT tried 4 of the lowest paths, and a lower one may exist. Moves between sites and conformers are taken to be faster than the step. One calculator jumped between all these structures, which is the likely cause of any warning on its trajectory's energy.", "known_errors": ["Against 15 barriers of small molecules on Ru, Rh, Ir and NiAl, derived from measurements (three are those of functionals that match molecular beams, one of them RPBE), the mean absolute error was 0.41 eV (46% of the mean size) in rev-vdW-DF2, 0.50 (55%) in r²SCAN+rVV10, 0.35 (39%) in optB88-vdW and 0.16 (18%) in RPBE. On average rev-vdW-DF2 put the 7 from the gas 0.56 eV (77%) too low, the 5 splittings on the surface 0.29 eV (31%) too low and the 3 recombinations 0.28 eV (22%) too high. In rev-vdW-DF2, 29 differences between them of over 0.2 eV (0.87 on average) were 58% off, and 86% had the right sign. So rev-vdW-DF2 missed our pass mark (0.2 eV and 25%, with differences under 50% off and 85% right in sign). RPBE met it. Trends between faces are barely tested. No measured case had a halogen, a precursor or a large ligand, or was on Mo or a silicide.", "In all 26 whole reactions that were checked against tabulated enthalpies (of metal halides, carbonyls and RuO₄), all four methods put the way from the gaseous precursor to the film too far uphill, by a mean 1.6 to 1.9 eV a molecule (47% to 57% of the mean size). Their spread doesn't show this error, and how it's shared among the steps is unknown.", "A random 162 steps were searched again on PET-MAD alone, about three times as hard and from another seed. In rev-vdW-DF2 its top was over 0.1 eV lower (about 14% of a typical barrier) in 24, and that much higher in 11. Only 10 of the lower ones were converged saddles that lead to the products, and those were at most 0.5 eV lower.", "As a test of the program alone, VASP made r²SCAN+rVV10 single points on the same structures for 1099 steps of smaller fragments without spin. Its barriers differed from our DFT code's by a mean 0.004 eV (0.6% of their mean size), and by at most 0.03."], "outcome": "The top is a saddle that was converged on DFT's forces, with a negative curvature along its mode. DFT relaxations from its two sides gave the structures before and after it. Those could stop at 0.05 eV/Å, so either may be a shelf and no true minimum.", "top_above_the_reactants_eV": {"rev-vdW-DF2": 0.66, "r²SCAN+rVV10": 0.71, "optB88-vdW": 0.72, "RPBE": 0.89, "range": "0.23 eV, 31% of their mean size (0.06 eV without RPBE)"}, "top_above_the_free_molecule_eV": {"rev-vdW-DF2": -0.65, "r²SCAN+rVV10": -0.71, "optB88-vdW": -0.75, "RPBE": 1.11, "range": "1.86 eV, 231% of their mean size (0.10 eV without RPBE)", "signs": "differ, but only by RPBE's"}, "reaction_energy_eV": {"rev-vdW-DF2": -0.68, "r²SCAN+rVV10": -0.76, "optB88-vdW": -0.64, "RPBE": -0.36, "range": "0.40 eV, 66% of their mean size (0.12 eV without RPBE)", "signs": "agree"}, "rates": {"about": "By transition-state theory, at kT/h over the highest in free energy of the top and the two sides, with no tunnelling, diffusion or count of equivalent paths. Where two fragments meet, a constant is per site, and is to be multiplied by both coverages. The adsorbate's atoms vibrate harmonically on a rigid slab, with imaginary modes and those under 50 cm⁻¹ raised to that, which understates the entropy of what is loosely bound.", "°C": [200, 300, 400], "forward": {"rev-vdW-DF2_zero_point_change_to_the_top_eV": -0.15, "rev-vdW-DF2_prefactor_over_the_top_at_300_°C_per_s": "3.0e+12", "log10_rate_constant_per_s": {"rev-vdW-DF2": [7.1, 8.0, 8.7], "r²SCAN+rVV10": [6.5, 7.6, 8.3], "optB88-vdW": [6.3, 7.4, 8.2], "RPBE": [4.6, 6.0, 7.0], "range": [2.5, 2.0, 1.7], "range_without_RPBE": [0.8, 0.6, 0.5]}}, "backward": {"rev-vdW-DF2_zero_point_change_to_the_top_eV": -0.03, "rev-vdW-DF2_prefactor_over_the_top_at_300_°C_per_s": "1.3e+13", "log10_rate_constant_per_s": {"rev-vdW-DF2": [-0.9, 1.6, 3.3], "r²SCAN+rVV10": [-2.2, 0.5, 2.4], "optB88-vdW": [-1.1, 1.4, 3.2], "RPBE": [0.1, 2.4, 4.1], "range": [2.3, 1.9, 1.7], "range_without_RPBE": [1.3, 1.1, 0.9]}}, "from_the_gas": {"about": "Of an ideal gas that is trapped at every collision, and then either leaves or takes this step, on 15 sites a nm².", "collisions_per_site_and_s_at_10_Pa": [4700.0, 4300.0, 3900.0], "log10_chance_per_collision": {"rev-vdW-DF2": [-0.3, -1.2, -2.0], "r²SCAN+rVV10": [-0.1, -0.7, -1.6], "optB88-vdW": [0.0, -0.5, -1.3], "RPBE": [-18.6, -16.6, -15.2], "range": [18.6, 16.1, 13.9], "range_without_RPBE": [0.3, 0.7, 0.7]}}}, "in_rev-vdW-DF2": {"apart": {"Zr(CH3O)(MeCp)2(CH3)*": "O to 1 Al", "Zr(CH3O)(MeCp)2(CH2)*": "Zr to 2 Al; C to 2 Al; O to 1 Al", "H*": "H to 2 Al"}, "along_the_path": {"before": {"eV_against_the_top_on_the_structures_mesh": -0.66, "parting_C2–H5_Å": 1.1, "bonded": "Zr to 2 Al; O to 1 Al"}, "top": {"eV_against_the_top_on_the_structures_mesh": 0.0, "parting_C2–H5_Å": 1.53, "bonded": "Zr to 1 Al; C to 1 Al; H to 1 Al and 1 Zr; O to 1 Al"}, "after": {"eV_against_the_top_on_the_structures_mesh": -0.83, "parting_C2–H5_Å": 2.78, "bonded": "C to 1 Al; H to 1 Al and 1 Zr; O to 1 Al"}}, "at_the_top": {"bonds_to_the_slab_Å": {"Zr1–Al(s)": [3.25], "C2–Al(s)": [2.18], "H5–Al(s)": [1.79], "H5–Zr(s)": [2.29], "O36–Al(s)": [1.87]}, "own_bonds_Å": {"Zr1–C2": 2.28, "Zr1–C10": 2.57, "C6–C10": 1.5, "Zr1–C11": 2.51, "C10–C11": 1.42, "Zr1–C13": 2.49, "C11–C13": 1.42, "Zr1–C15": 2.53, "C13–C15": 1.42, "Zr1–C17": 2.57, "C10–C17": 1.42, "C15–C17": 1.42, "Zr1–C23": 2.63, "C19–C23": 1.49, "Zr1–C24": 2.56, "C23–C24": 1.42, "Zr1–C26": 2.51, "C24–C26": 1.43, "Zr1–C28": 2.49, "C26–C28": 1.41, "Zr1–C30": 2.54, "C23–C30": 1.42, "C28–C30": 1.43, "Zr1–O36": 2.21, "C32–O36": 1.43}, "bader_charge_e": -1.19, "bader_charges_e": {"Zr1": 1.96, "C2": -0.85, "C6": 0.04, "C10": -0.11, "C11": -0.16, "C13": -0.16, "C15": -0.15, "C17": -0.14, "C19": 0.03, "C23": -0.08, "C24": -0.17, "C26": -0.14, "C28": -0.16, "C30": -0.17, "C32": 0.47, "O36": -1.35}, "work_function_eV": {"clean": 4.21, "with_it": 3.61}, "d_band_centre_of_the_bonded_atoms_when_clean_eV": 1.24, "largest_move_of_a_slab_atom_Å": 0.2, "wavenumbers_cm-1": "1155i 30 38 44 48 60 70 80 107 131 133 162 163 179 187 202 225 236 253 260 266 294 313 318 326 330 343 356 364 381 475 478 549 595 601 607 609 627 630 768 780 783 806 811 838 841 858 876 889 923 931 958 963 966 988 997 1011 1015 1019 1027 1037 1045 1056 1071 1120 1140 1219 1224 1225 1237 1287 1321 1349 1351 1363 1369 1381 1390 1393 1399 1411 1414 1426 1432 1433 1448 1451 1484 1486 2856 2928 2935 2938 2940 2976 2985 2992 3015 3016 3021 3093 3095 3103 3118 3136 3143 3151 3160", "structure_Å": "Zr1 0.00 0.00 3.24; C2 -1.94 0.18 2.05; H3 -2.61 1.00 2.35; H4 -2.48 -0.77 2.13; H5 -2.56 0.15 0.65; C6 -2.25 2.40 4.75; H7 -2.62 1.56 5.35; H8 -2.31 3.31 5.38; H9 -2.94 2.55 3.90; C10 -0.84 2.19 4.28; C11 0.24 1.70 5.07; H12 0.18 1.39 6.11; C13 1.43 1.75 4.29; H14 2.42 1.47 4.63; C15 1.09 2.28 3.02; H16 1.76 2.43 2.17; C17 -0.31 2.54 3.02; H18 -0.87 2.95 2.18; C19 1.61 -3.35 3.30; H20 1.40 -4.41 3.51; H21 1.68 -3.25 2.21; H22 2.60 -3.12 3.74; C23 0.53 -2.50 3.89; C24 -0.81 -2.42 3.43; H25 -1.20 -2.93 2.55; C26 -1.56 -1.63 4.34; H27 -2.62 -1.43 4.30; C28 -0.67 -1.16 5.34; H29 -0.94 -0.57 6.20; C30 0.63 -1.67 5.04; H31 1.53 -1.53 5.64; C32 3.06 -0.49 2.65; H33 3.55 0.48 2.44; H34 2.96 -0.63 3.74; H35 3.72 -1.29 2.26; O36 1.77 -0.55 2.03; Al(s) -0.92 0.69 0.19; Zr(s) -3.16 -0.34 -1.50; Al(s) 1.60 -0.79 0.19"}}, "notes": ["Zr(CH3O)(MeCp)2(CH3)* is taken as it lands from the gas, with no full bond from its Zr to the slab. A form with one may be much lower, and may be the one in which it lands on another face.", "Whatever has over nine atoms other than H is in a wider cell than the rest. Each energy is taken against its own cell's clean slab.", "In RPBE the reactant lies above the free molecule at this structure, so that method's rates here mean little."], "run_times": ["a search for a fragment's poses with the learned potential PET-MAD (176 atoms): 2,183 s on 16 vCPUs (Intel Xeon).", "a search for a step's saddles with the learned potential PET-MAD (176 atoms): 4,005 s on 16 vCPUs (Intel Xeon).", "rev-vdW-DF2 search for a saddle and its ends in our DFT code, with the learned potential PET-MAD choosing the steps, 2 runs (176 atoms): 1,504 to 3,572 s each on 16 vCPUs (Intel Xeon).", "rev-vdW-DF2 relaxation of a slab in our DFT code (140 atoms): 65 s on 16 vCPUs (AMD EPYC).", "rev-vdW-DF2 single point on a slab in our DFT code, with a search for lower electronic states, 3 runs (140 to 176 atoms): 54 to 386 s each on 16 vCPUs (AMD EPYC).", "r²SCAN+rVV10 single point on a slab in our DFT code, with a search for lower electronic states, 2 runs (140 to 176 atoms): 281 to 318 s each on 16 vCPUs (Intel Xeon).", "optB88-vdW single point on a slab in our DFT code, with a search for lower electronic states, 2 runs (140 to 176 atoms): 82 to 87 s each on 16 vCPUs (AMD EPYC, Intel Xeon).", "RPBE single point on a slab in our DFT code, with a search for lower electronic states, 2 runs (140 to 176 atoms): 33 to 232 s each on 16 vCPUs (AMD EPYC, Intel Xeon).", "searches for saddles and their ends with a learned potential, and not DFT (176 atoms): 16 s on one shared H100.", "rev-vdW-DF2 force constants of an adsorbate by finite differences in our DFT code, 6 runs (176 atoms): 1,082 to 2,624 s each on 16 vCPUs (AMD EPYC, Intel Xeon)."]}